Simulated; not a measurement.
{"formula": "BaTi2TeO8", "space_group": "C2/m", "property": "refractive index and optical absorption", "method": {"name": "r²SCAN by independent particles, moved to HSE06's gap, without excitons, local fields, phonons or spin–orbit coupling", "program": "dft", "known_error": "In our tests on 54 crystals with direct gaps over 1.2 eV, it missed the refractive index measured below the gap by 3% on average, while Abbe numbers were about a quarter too high, and absorption near the edge was often only half the measured."}, "notes": ["If p, d or f levels of Te form a band edge, spin–orbit coupling mixes them, which can brighten a weak or forbidden transition, though not one that parity forbids, and can shrink the spread between polarisations.", "The onsets share the error of HSE06's gap. In our tests on 35 oxides of early transition metals to which it gave over 4 eV, HSE06's gap was always wider than the measured one, mostly an edge of absorption, by 1.0 eV on average.", "Coordinates of k are in the reciprocal axes of the conventional cell.", "The remaining notes are on the crystal's structure and ground state.", "In a wide-gap oxide of Ti, V, Nb, Ta, Mo or W, the gap in r²SCAN is typically 0 to 15% below the measured edge of absorption, by our tests."], "structure": {"cell": {"a": 8.63, "b": 5.788, "c": 7.704, "beta": 92.5}, "sites": [["Ba", "2a", 0, 0, 0], ["Ti", "4i", 0.3708, 0, 0.7017], ["Te", "2c", 0, 0, 0.5], ["O", "4i", 0.2188, 0, 0.5289], ["O", "4i", 0.3078, 0, 0.907], ["O", "8j", 0.0112, 0.2285, 0.3197]], "relaxed_in": "r²SCAN", "starting_structure": "a calculated one from the Alexandria database"}, "values": {"refractive_index_at_long_wavelengths": 1.82, "electronic_permittivity": 3.33, "refractive_index_at_589_nm": 1.86, "refractive_index_at_589_nm_by_polarisation": {"along b": 1.8, "nearly perpendicular to the bc plane": 1.81, "at 9° from c": 1.96}, "birefringence_at_long_wavelengths": 0.145, "birefringence_at_589_nm": 0.155, "abbe_number": 37, "onset_of_direct_absorption_at_1_per_μm_eV": 5.16, "onset_above_band_gap_eV": 0.23, "onset_of_direct_absorption_at_10_per_μm_eV": 6.09, "direct_absorption_at_589_nm_per_μm": 0, "efficiency_of_an_ideal_solar_cell_0.5_μm_thick_by_direct_absorption_percent": 0.0}, "ground_state": {"method": "r²SCAN", "program": "dft", "energy_above_hull_meV_per_atom": 115, "magnetic_order": "none"}, "notes_on_the_results": {"notes": ["Every transition is moved up by 1.15 eV, which makes the least direct gap 5.15 eV, as in HSE06. The band gap in HSE06 is 4.94 eV, and without phonons nothing is absorbed between the two.", "The transition across r²SCAN's least direct gap, at a point near k = (0, 0.72, 0), is weak: its Kane energy 2|p|²/m is 0.18 eV, as a mean over polarisations. The first transition at that point whose mean Kane energy is 1 eV or more lies 2.47 eV higher.", "Some polarisation reaches 1 per μm at 5.15 eV, and at 5.35 eV all of them do, a spread of 0.20 eV. The first polarisation lies at 20° from c and the last along b, 90° apart.", "Up to 12 eV, the mean ε₂, smoothed by 0.1 eV, has 5 peaks, of which the lowest in energy and the most prominent are 0.62 at 5.6 eV, 3.5 at 6.7 eV, 4.7 at 8.6 eV and 4.6 at 10.5 eV."]}, "run_times": {"this_property": ["HSE06 single point with band energies (12 atoms, 36 k-points, bands at 5 k-points): 15 s on 16 vCPUs (AMD EPYC).", "r²SCAN single point with independent-particle optics (12 atoms, 96 k-points, 48-point k-mesh for the optics, 104 bands, k·p interpolation between the k-points): 55 s on 4 vCPUs (AMD EPYC).", "r²SCAN single point with independent-particle optics (12 atoms, 96 k-points, 1 k-point for the optics, 38 empty bands): 16 s on 4 vCPUs (AMD EPYC).", "Together these used 8.7 vCPU-minutes."]}}